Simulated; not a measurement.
{"material": "amorphous SiO₂/largely crystalline HfO₂ with an oxide layer of Ge", "family": "dipole layers between amorphous silica and largely crystalline hafnia", "design": {"dopant": "Ge", "codopant": null, "share": 50}, "added_cations_1e14_per_cm2": {"Ge": 7.26}, "method": "Learned potentials made this structure. NEP89 quenched the two films, and PET-MAD relaxed them, and then, with every mass set to 25 u, melted the middle of the stack at 5000 K, held it at 3200 K for 4.5 ps, cooled it to 1400 K in 9 ps and then to 100 K, and relaxed it. r²SCAN at 500 eV (PAW, Γ point, dipole correction) then relaxed it for up to 12 steps, towards 0.12 eV/Å. Atoms tagged 0 stayed where the potentials put them, and those tagged 2 moved as one body. The undoped stacks' and crystalline oxides' values were calculated beforehand in the DFT code, with the same PAW files. A threshold shift is the vacuum step of a blank, which is the same stack with a layer of HfO₂, less this stack's.", "check_against_measurements": "This method missed its check: for six elements, differences between mean shifts were 0.32 V off, where 0.25 was allowed and predicting no change gives 0.44. That supports a large change's direction, and not its size. The other quantities are unchecked. No measured shift was compared for Ge.", "limits": "There is no silicon channel, gate metal or fixed charge, and the layer was put at the interface by hand. The potentials have no explicit long-range electrostatics. PET-MAD's energies favour large dipoles more than r²SCAN's do, so it probably exaggerates differences between layers. The slab's free faces can set its gap. The melt's height is fixed by an assumed volume for each oxide, which the added thickness mostly repeats.", "note": "This is one small glass. Its step scatters from glass to glass by 0.6 to 1.2 V, depending on the layer, so only the mean of many is a prediction. A state's shares are as the DFT code divides it among the atoms, and another division would give other shares.", "zero_of_the_shifts": "The blank only adds HfO₂ to HfO₂, which should shift nothing, yet its vacuum step lies 0.26 ± 0.05 V from that of the stack with no layer, for an unknown cause. So the zero of these shifts is unsure by about that much, and those from the blank were mostly more negative than the measured ones.", "threshold_shift_of_all_cells_V": {"mean": 0.011, "standard_error": 0.078, "cells": 122, "mean_from_the_stack_with_no_layer": 0.277}, "r2SCAN": {"vacuum_step_hafnia_less_silica_eV": -0.271, "slab_gap_eV": 3.357, "highest_filled_state_shares": {"O": 0.95, "Si": 0.0, "Hf": 0.05, "Ge": 0.0}, "lowest_empty_state_shares": {"O": 0.64, "Si": 0.04, "Hf": 0.08, "Ge": 0.24}, "threshold_shift_V": -1.098, "largest_force_left_eV_per_angstrom": 0.106, "dopants": {"Ge": {"effective_coordination_number": 4.31, "oxygen_bond_angstrom": 1.777, "share_of_its_oxygens_on_Si": 0.28, "share_of_its_oxygens_on_Hf": 0.62}}, "Si_O_Si_bridges": 43, "oxygens_on_one_Si": 10, "O_O_bonds": 0}, "structure_from_the_learned_potentials": {"cell_angstrom": [10.5, 10.5, 29.0], "elements": "O O Si O O O O Si Si O O Si O O O Si O O Si Si Si O O Si O O O Si O O Si Si O O O O O Si Si O O O Si Si O O Si O O Si O O O O O O O O O Si O Si Si O O O O Si Si O O Si Hf O O O Hf Hf O O O Hf O Hf O Hf Hf O O Hf Hf O O O O Hf O O O O Hf Hf O Hf Hf O O O O O O O O O Hf Hf Hf Hf O O O O O Hf O O Hf O O O O Hf O O O Hf Hf O O O Hf O O O Ge O O O O O Ge Ge Ge O O O Ge O Ge O O Ge O O O O O Ge", "tags": "100010111010110001101101111100110011101101010001000101011110010100001000112212121111212222222122211212122112112211121222122111111112122211221221111111111111111111111111", "positions_angstrom": [[9.824, 3.332, 9.396], [0.514, 7.755, 7.927], [7.578, 5.099, 5.965], [5.448, 2.96, 7.32], [9.405, 1.481, 11.07], [6.96, 9.418, 5.748], [0.12, 0.006, 12.788], [9.267, 4.636, 10.222], [2.596, 0.579, 9.36], [1.35, 4.02, 5.381], [5.053, 9.802, 12.302], [0.034, 3.964, 6.365], [1.22, 1.414, 9.597], [5.902, 0.952, 10.504], [3.249, 5.728, 5.611], [6.077, 6.374, 8.219], [7.47, 6.648, 5.392], [9.601, 6.016, 9.409], [10.132, 1.768, 9.668], [3.808, 7.034, 6.375], [6.036, 4.598, 10.451], [7.678, 4.32, 10.545], [5.039, 7.69, 5.547], [9.233, 0.802, 12.494], [1.694, 8.603, 12.017], [7.889, 9.608, 10.08], [8.048, 10.207, 12.582], [5.34, 8.485, 11.364], [6.71, 7.757, 7.652], [0.316, 5.029, 7.557], [6.481, 10.249, 9.551], [4.646, 0.674, 11.521], [4.504, 6.445, 7.749], [2.979, 3.756, 7.452], [4.433, 1.921, 12.5], [3.239, 0.273, 10.804], [10.312, 4.746, 11.528], [4.164, 3.02, 8.276], [0.259, 8.9, 12.659], [0.206, 8.301, 14.186], [4.05, 3.232, 5.128], [1.707, 5.988, 9.712], [5.555, 2.891, 5.713], [4.267, 8.759, 15.272], [9.461, 0.794, 8.559], [3.743, 1.508, 8.685], [9.966, 0.881, 7.03], [5.415, 9.018, 9.817], [0.534, 10.145, 6.717], [2.902, 4.169, 5.861], [2.411, 9.718, 8.457], [6.047, 6.103, 9.802], [6.595, 4.036, 5.201], [5.404, 4.522, 11.955], [0.008, 2.388, 6.753], [9.541, 8.266, 11.773], [6.819, 7.952, 11.833], [2.124, 6.182, 12.645], [4.12, 7.456, 11.56], [0.559, 6.25, 8.568], [9.084, 4.483, 5.8], [8.072, 8.939, 11.546], [1.488, 8.949, 7.371], [4.913, 3.752, 9.574], [8.576, 0.774, 6.22], [6.12, 1.372, 5.538], [6.996, 5.216, 7.501], [7.029, 0.372, 6.474], [2.871, 7.631, 12.58], [2.605, 8.134, 6.485], [6.599, 0.377, 8.099], [6.583, 7.89, 6.028], [3.863, 3.735, 16.071], [5.441, 2.068, 20.221], [6.552, 5.546, 23.863], [1.632, 0.298, 22.057], [5.913, 3.963, 19.894], [2.744, 9.044, 22.339], [9.709, 8.919, 16.625], [9.409, 3.796, 21.859], [5.732, 2.127, 16.208], [1.156, 9.855, 16.648], [3.078, 5.42, 16.855], [1.958, 3.203, 18.636], [4.109, 2.047, 23.828], [0.961, 6.406, 18.158], [0.157, 0.294, 23.445], [4.162, 0.298, 21.863], [9.358, 2.047, 23.819], [2.746, 2.047, 22.348], [7.993, 5.545, 22.336], [9.356, 5.55, 23.815], [6.553, 9.04, 23.864], [4.14, 3.697, 18.466], [1.3, 2.046, 23.872], [5.408, 0.292, 23.448], [4.16, 3.794, 21.864], [5.818, 5.61, 18.144], [0.129, 2.232, 19.049], [6.879, 3.793, 22.057], [5.967, 7.141, 19.828], [5.407, 7.292, 23.442], [1.628, 8.198, 17.789], [5.407, 3.793, 23.449], [7.995, 2.044, 22.341], [7.255, 5.561, 20.287], [2.163, 5.265, 19.324], [1.63, 3.795, 22.058], [4.082, 7.34, 18.549], [5.092, 9.073, 19.962], [9.407, 7.294, 21.852], [6.88, 0.294, 22.054], [0.307, 4.431, 17.72], [2.236, 9.319, 20.229], [8.792, 1.678, 18.53], [0.155, 3.795, 23.447], [6.138, 0.31, 19.961], [2.743, 5.547, 22.342], [1.299, 5.548, 23.866], [9.411, 0.299, 21.857], [9.844, 7.06, 18.958], [4.158, 7.293, 21.858], [6.552, 2.042, 23.868], [3.43, 9.203, 18.657], [0.0, 3.695, 14.952], [4.703, 0.266, 18.144], [0.984, 0.464, 20.003], [7.946, 1.605, 20.223], [3.448, 8.295, 13.94], [9.838, 10.35, 18.813], [7.25, 3.213, 18.322], [0.154, 7.295, 23.439], [7.655, 9.049, 20.209], [1.626, 7.296, 22.047], [4.11, 9.043, 23.814], [7.993, 9.044, 22.334], [6.569, 6.473, 16.415], [2.416, 2.634, 16.811], [6.877, 7.294, 22.046], [1.301, 9.042, 23.864], [8.752, 8.629, 18.609], [9.359, 9.046, 23.809], [4.108, 5.548, 23.819], [7.956, 7.257, 15.083], [5.789, 0.458, 16.804], [1.905, 0.268, 18.173], [8.94, 1.918, 13.613], [8.555, 2.264, 16.366], [3.098, 9.402, 16.212], [0.046, 6.377, 16.083], [9.957, 4.709, 16.241], [1.513, 5.195, 11.307], [7.041, 3.408, 16.59], [5.455, 9.939, 15.406], [5.025, 7.426, 15.749], [4.641, 5.56, 20.202], [3.979, 3.614, 12.493], [7.08, 7.737, 17.943], [9.81, 2.086, 15.088], [5.878, 4.529, 15.827], [8.224, 4.871, 16.372], [9.558, 7.717, 15.365], [7.228, 0.247, 17.901], [0.344, 0.836, 15.587], [3.572, 3.901, 14.148], [2.579, 3.803, 11.421], [2.36, 1.947, 20.19], [3.919, 5.544, 18.498]]}, "structure_after_r2SCAN": {"cell_angstrom": [10.5, 10.5, 29.0], "elements": "O O Si O O O O Si Si O O Si O O O Si O O Si Si Si O O Si O O O Si O O Si Si O O O O O Si Si O O O Si Si O O Si O O Si O O O O O O O O O Si O Si Si O O O O Si Si O O Si Hf O O O Hf Hf O O O Hf O Hf O Hf Hf O O Hf Hf O O O O Hf O O O O Hf Hf O Hf Hf O O O O O O O O O Hf Hf Hf Hf O O O O O Hf O O Hf O O O O Hf O O O Hf Hf O O O Hf O O O Ge O O O O O Ge Ge Ge O O O Ge O Ge O O Ge O O O O O Ge", "tags": "100010111010110001101101111100110011101101010001000101011110010100001000112212121111212222222122211212122112112211121222122111111112122211221221111111111111111111111111", "positions_angstrom": [[9.795, 3.298, 9.425], [0.514, 7.755, 7.927], [7.578, 5.099, 5.965], [5.448, 2.96, 7.32], [9.454, 1.409, 11.12], [6.96, 9.418, 5.748], [0.029, -0.13, 12.903], [9.255, 4.624, 10.231], [2.598, 0.578, 9.366], [1.35, 4.02, 5.381], [5.022, 9.772, 12.306], [0.034, 3.964, 6.365], [1.216, 1.403, 9.593], [5.896, 0.91, 10.503], [3.249, 5.728, 5.611], [6.077, 6.374, 8.219], [7.47, 6.648, 5.392], [9.593, 5.995, 9.398], [10.127, 1.738, 9.701], [3.808, 7.034, 6.375], [6.013, 4.596, 10.468], [7.662, 4.33, 10.558], [5.039, 7.69, 5.547], [9.191, 0.711, 12.534], [1.636, 8.522, 12.123], [7.859, 9.54, 10.022], [7.977, 10.145, 12.517], [5.287, 8.46, 11.361], [6.71, 7.757, 7.652], [0.316, 5.029, 7.557], [6.452, 10.212, 9.538], [4.642, 0.649, 11.533], [4.504, 6.445, 7.749], [2.979, 3.756, 7.452], [4.462, 1.909, 12.493], [3.23, 0.268, 10.808], [10.308, 4.732, 11.522], [4.164, 3.02, 8.276], [0.165, 8.768, 12.715], [0.0, 8.048, 14.162], [4.05, 3.232, 5.128], [1.697, 5.969, 9.715], [5.555, 2.891, 5.713], [4.106, 8.654, 15.417], [9.461, 0.794, 8.559], [3.743, 1.508, 8.685], [9.966, 0.881, 7.03], [5.366, 8.998, 9.806], [0.534, 10.145, 6.717], [2.902, 4.169, 5.861], [2.411, 9.718, 8.457], [6.032, 6.095, 9.797], [6.595, 4.036, 5.201], [5.363, 4.52, 11.962], [0.008, 2.388, 6.753], [9.499, 8.211, 11.708], [6.768, 7.905, 11.789], [2.138, 6.096, 12.658], [4.057, 7.45, 11.56], [0.559, 6.25, 8.568], [9.084, 4.483, 5.8], [8.032, 8.877, 11.495], [1.488, 8.949, 7.371], [4.907, 3.749, 9.569], [8.576, 0.774, 6.22], [6.12, 1.372, 5.538], [6.996, 5.216, 7.501], [7.029, 0.372, 6.474], [2.845, 7.565, 12.636], [2.605, 8.134, 6.485], [6.599, 0.377, 8.099], [6.583, 7.89, 6.028], [3.74, 3.571, 16.144], [5.462, 1.846, 20.366], [6.674, 5.35, 23.982], [1.756, 0.102, 22.176], [5.768, 3.761, 20.054], [2.866, 8.849, 22.458], [9.556, 8.739, 16.674], [9.532, 3.6, 21.978], [5.615, 1.973, 16.359], [0.952, 9.758, 16.908], [2.955, 5.247, 16.933], [1.85, 2.978, 18.705], [4.232, 1.852, 23.947], [0.865, 6.225, 18.228], [0.28, 0.099, 23.564], [4.286, 0.103, 21.982], [9.481, 1.852, 23.938], [2.869, 1.852, 22.467], [8.116, 5.349, 22.455], [9.479, 5.355, 23.934], [6.676, 8.845, 23.983], [4.022, 3.484, 18.535], [1.423, 1.85, 23.991], [5.531, 0.096, 23.568], [4.283, 3.599, 21.983], [5.648, 5.439, 18.31], [0.064, 2.026, 19.164], [7.002, 3.598, 22.176], [5.741, 6.893, 20.04], [5.53, 7.097, 23.561], [1.502, 8.055, 17.932], [5.53, 3.598, 23.568], [8.118, 1.849, 22.46], [7.067, 5.357, 20.449], [2.012, 5.027, 19.38], [1.753, 3.6, 22.177], [3.888, 7.126, 18.742], [5.051, 8.865, 20.077], [9.53, 7.099, 21.971], [7.002, 0.098, 22.173], [0.197, 4.24, 17.784], [2.213, 9.134, 20.374], [8.73, 1.496, 18.61], [0.278, 3.6, 23.566], [6.13, 0.075, 20.131], [2.866, 5.352, 22.461], [1.422, 5.352, 23.985], [9.534, 0.104, 21.976], [9.722, 6.862, 18.996], [4.28, 7.097, 21.977], [6.675, 1.846, 23.987], [3.34, 9.022, 18.772], [-0.194, 3.566, 15.03], [4.646, 0.064, 18.292], [0.946, 0.292, 20.174], [7.994, 1.385, 20.334], [3.46, 8.163, 13.999], [9.878, 10.141, 18.759], [7.135, 3.017, 18.479], [0.278, 7.099, 23.558], [7.719, 8.962, 20.338], [1.749, 7.1, 22.166], [4.233, 8.848, 23.933], [8.116, 8.849, 22.453], [6.403, 6.343, 16.58], [2.297, 2.461, 16.847], [7.0, 7.099, 22.166], [1.424, 8.847, 23.983], [8.64, 8.447, 18.677], [9.482, 8.85, 23.928], [4.231, 5.352, 23.938], [7.792, 7.082, 15.222], [5.702, 0.302, 16.944], [1.895, 0.138, 18.359], [8.845, 1.784, 13.67], [8.393, 2.132, 16.452], [2.873, 9.287, 16.265], [-0.078, 6.216, 16.152], [9.797, 4.562, 16.347], [1.514, 5.15, 11.307], [6.904, 3.269, 16.755], [5.295, 9.824, 15.532], [4.842, 7.341, 15.992], [4.392, 5.318, 20.343], [3.958, 3.584, 12.531], [6.943, 7.548, 18.116], [9.649, 1.947, 15.187], [5.743, 4.389, 15.983], [8.078, 4.742, 16.577], [9.416, 7.537, 15.426], [7.179, 0.055, 17.994], [0.153, 0.707, 15.77], [3.543, 3.808, 14.186], [2.573, 3.754, 11.422], [2.292, 1.781, 20.333], [3.765, 5.328, 18.596]]}, "run_times": ["melt and quench of 2 cells with the learned potential PET-MAD, 64 runs (168 atoms): 2,081 to 5,471 s each on 4 vCPUs (AMD EPYC, Intel Xeon).", "r²SCAN relaxation, 127 runs (168 atoms): 105 to 749 s each on 16 vCPUs (AMD EPYC, Intel Xeon).", "HSE06 single point, 4 runs (168 atoms): 431 to 1,491 s each on 16 vCPUs (AMD EPYC, Intel Xeon)."]}